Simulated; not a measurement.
{"formula": "ScGaO3", "space_group": "C2/c", "property": "lattice thermal conductivity", "of": {"temperature_K": 300}, "method": {"name": "the phonons' Boltzmann equation with three-phonon, four-phonon and isotope scattering, and wave-like tunnelling between branches, on forces from r²SCAN", "program": "The DFT code, phono3py 4.13 and FourPhonon 1.3, with our own scripts for the force constants", "known_error": "In our test of r²SCAN near 300 K on 44 crystals that are bonded in three dimensions, it lay typically 13% above single crystals' measured values and 50% above polycrystals', and one in ten was off by a factor of 2."}, "notes": ["The crystal is taken as perfectly ordered, and any mixing of its elements on one kind of site, as in a solid solution, would usually lower the conductivity, and greatly if their masses differ widely.", "The conductivity is a mean over directions, for the perfect lattice as it is at 0 K, whether or not that survives to this temperature.", "The force constants were fitted to the forces in 70 randomly displaced supercells, with Born charges found by perturbation theory with r²SCAN.", "The strongest bonds set the cubic forces' share, which says little of a loosely held atom.", "The carriers' medians are weighted by the heat that each mode carries, and that of the free path needn't be the product of the other two. These medians follow whichever modes still carry the heat, so more scattering can raise them.", "Branches are counted from the lowest at each wavevector.", "The phonons' mesh has 350 wavevectors, and a listed mode's share of the heat is that of all its equivalent wavevectors together. The modes nearest Γ also stand for the longer waves that the mesh misses, so their shares, and those of the lowest frequencies, depend on the mesh.", "Tunnelling between branches is in the conductivity, and is left out of the shares of the heat and of the medians.", "The grains' walls are taken to scatter every phonon. The values by axis within one grain have the bulk crystal's tunnelling.", "An element's sites are numbered in the order in which the structure lists them.", "Wavevectors q are in the reciprocal axes of the conventional cell.", "The remaining notes are on the crystal's structure and ground state.", "The gap in r²SCAN is typically 20 to 30% too narrow, by our tests."], "caution": "The crystal's structure or ground state is in some doubt; see the notes after the results.", "structure": {"cell": {"a": 9.752, "b": 9.09, "c": 5.386, "beta": 100.1}, "sites": [["Sc", "4e", 0, 0.0962, 0.25], ["Sc", "4e", 0, 0.7188, 0.25], ["Ga", "8f", 0.1953, 0.4077, 0.3], ["O", "8f", 0.1113, 0.0919, 0.6245], ["O", "8f", 0.1133, 0.2547, 0.1121], ["O", "8f", 0.138, 0.4244, 0.6116]], "relaxed_in": "r²SCAN", "starting_structure": "a calculated one from the Alexandria database"}, "values": {"conductivity_W_per_m_K": 15, "conductivity_by_axis_W_per_m_K": {"a": 12, "b": 14, "c": 19}, "isotopically_pure_conductivity_W_per_m_K": 15, "conductivity_in_100_nm_grains_W_per_m_K": 7.8, "conductivity_by_axis_within_one_100_nm_grain_W_per_m_K": {"a": 6.2, "b": 7.2, "c": 10}, "frequency_below_which_heat_is_carried_in_100_nm_grains_cm-1": {"50%": 99, "90%": 258}, "percent_of_heat_by_the_lowest_three_branches_in_100_nm_grains": 61, "lattice_thermal_diffusivity_mm2_per_s": 5.7, "isochoric_heat_capacity_MJ_per_m3_K": 2.63, "heat_carriers": {"median_free_path_nm": 97, "median_speed_km_per_s": 3.7, "median_lifetime_ps": 23, "percent_of_heat_capacity_that_carries_half_the_heat": 0.66}, "frequency_below_which_heat_is_carried_cm-1": {"50%": 72, "90%": 188}, "percent_of_heat_by_frequency_cm-1": {"0 to 50": 29, "50 to 100": 43, "100 to 150": 14, "150 to 200": 5, "200 to 250": 3, "250 to 300": 2, "over 300": 4}, "percent_of_heat_by_branch": {"1": 26, "2": 33, "3": 20, "4": 4, "5": 1, "6": 1, "7 to 60": 15}, "modes_that_carry_the_most_heat": [{"branch": 2, "at": "q = (0, 1/5, 0)", "equivalent_wavevectors": 2, "frequency_cm-1": 33, "speed_km_per_s": 4.5, "lifetime_ps": 150, "percent_of_heat": 3.6}, {"branch": 3, "at": "q = (1/5, 0, 0)", "equivalent_wavevectors": 2, "frequency_cm-1": 50, "speed_km_per_s": 7.0, "lifetime_ps": 56, "percent_of_heat": 2.9}, {"branch": 3, "at": "q = (0, 0, 1/7)", "equivalent_wavevectors": 2, "frequency_cm-1": 71, "speed_km_per_s": 7.6, "lifetime_ps": 32, "percent_of_heat": 2.7}, {"branch": 2, "at": "q = (0, 0, 1/7)", "equivalent_wavevectors": 2, "frequency_cm-1": 40, "speed_km_per_s": 4.3, "lifetime_ps": 95, "percent_of_heat": 2.6}, {"branch": 1, "at": "q = (0, 0, 1/7)", "equivalent_wavevectors": 2, "frequency_cm-1": 34, "speed_km_per_s": 3.9, "lifetime_ps": 110, "percent_of_heat": 2.5}, {"branch": 2, "at": "q = (1/5, 0, 0)", "equivalent_wavevectors": 2, "frequency_cm-1": 27, "speed_km_per_s": 3.8, "lifetime_ps": 150, "percent_of_heat": 2.2}, {"branch": 2, "at": "q = (0, 1/5, 1/7)", "equivalent_wavevectors": 4, "frequency_cm-1": 49, "speed_km_per_s": 4.1, "lifetime_ps": 57, "percent_of_heat": 2.2}, {"branch": 3, "at": "q = (0, 1/5, 0)", "equivalent_wavevectors": 2, "frequency_cm-1": 52, "speed_km_per_s": 6.9, "lifetime_ps": 37, "percent_of_heat": 2.1}], "heat_capacity_weighted_anharmonic_linewidth_percent_of_frequency": 1.1, "cubic_forces_at_classical_thermal_displacements_percent_of_harmonic": 15, "four_phonon_percent_of_heat_carrying_phonons_scattering": 3, "tunnelling_percent_of_conductivity": 3}, "ground_state": {"method": "r²SCAN", "program": "dft", "energy_above_hull_meV_per_atom": 7, "magnetic_order": "none"}, "notes_on_the_results": {"notes": ["The conductivity would be 3% higher without four-phonon scattering, and unchanged in the relaxation-time approximation.", "Our own correction for the longest sound waves, which phono3py's mesh samples poorly, gives 17% of the conductivity.", "Tunnelling isn't calculated again for the mean values without four-phonon scattering, with one isotope of each element and in grains, but is held at 0.45 W/(m K).", "By the fitted force constants, the lowest optical mode at Γ is 90 cm⁻¹, with 60% of its kinetic energy on Ga, 24% on Sc (14% on Sc2) and 16% on O; and the lowest mode of the waves that double the cell, at q = (1/2, 1/2, 0), is 68 cm⁻¹, with 50% of its kinetic energy on Ga, 30% on Sc (17% on Sc1 and 13% on Sc2) and 21% on O.", "A separate calculation of its harmonic spectrum, by frozen waves, found no imaginary mode at its own wavevectors.", "The remaining notes are on the crystal's structure and ground state.", "The crystal lies 7 meV per atom above another structure of this formula, one from the Materials Project in space group P6_3cm."]}, "run_times": {"this_property": ["Drawing of randomly displaced supercells: 2 s on 4 vCPUs (AMD EPYC).", "r²SCAN single point, 14 runs: from 16 s (60 atoms, 4 k-points) to 24 s (100 atoms, 2 k-points) on 4 vCPUs (AMD EPYC), summing to 4.7 min.", "r²SCAN single point, 60 runs: from 8 s (60 atoms, 2×2×2 k-mesh) to 24 s (100 atoms, 2×2×2 k-mesh) on 16 vCPUs, summing to 14 min.", "r²SCAN DFPT permittivity and Born charges with their ground state (20 atoms, 48 k-points, further k-points of its own for the field's response): 16 s on 16 vCPUs (AMD EPYC).", "phono3py and FourPhonon, phonon Boltzmann transport with three-phonon scattering and randomly sampled four-phonon processes, after a fit of force constants to given forces (20 atoms, 350 three-phonon q-points): 4.5 min on 16 vCPUs (AMD EPYC).", "Together these used 5.3 vCPU-hours."]}}